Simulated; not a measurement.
{"formula": "YAg3S3", "space_group": "R-3", "property": "spin–orbit splittings at the band edges", "method": {"name": "r²SCAN with spin–orbit coupling", "program": "dft", "known_error": "In our tests on 11 semiconductors with no atom heavier than tellurium, r²SCAN's split-off energies were typically 5% under the measured ones (in Carrier and Wei, arXiv:cond-mat/0403409), while its gaps are usually too narrow, and its spin splittings have had only one test against measurement (Sakano et al., arXiv:1205.3005)."}, "notes": ["The bands, and so the gap, were made self-consistent with spin–orbit coupling, with no atom moved.", "The crystal has an inversion, which with time reversal keeps every level twofold, so no band's spins are split.", "The remaining notes are on the crystal's structure and ground state.", "r²SCAN puts Cu's and Ag's filled d levels too high, so such a compound's gap is typically 0.6 to 1.1 eV too narrow, and can close."], "caution": "The crystal's structure or ground state is in some doubt; see the notes after the results.", "values": {"r²SCAN_gap_without_the_coupling_eV": 1.71, "r²SCAN_gap_with_the_coupling_eV": 1.71, "valence_top_at": "Γ", "conduction_bottom_at": "Γ", "valence_spin_splitting_meV": 0, "valence_spin_splitting_coefficient_α_eV_Å": 0, "conduction_spin_splitting_meV": 0, "conduction_spin_splitting_coefficient_α_eV_Å": 0}, "structure": {"cell": {"a": 7.231, "c": 19.926}, "sites": [["Ag", "18f", 0.0065, 0.2448, 0.1162], ["Y", "6c", 0, 0, 0.3368], ["S", "18f", 0.0065, 0.388, 0.9207]], "relaxed_in": "r²SCAN", "starting_structure": "a calculated one from the Alexandria database"}, "ground_state": {"method": "r²SCAN", "program": "dft", "energy_above_hull_meV_per_atom": 31, "magnetic_order": "none"}, "notes_on_the_results": {"notes": ["Without the coupling, neither edge is a threefold level that lies clear of the other bands, so no split-off energy is given.", "The remaining notes are on the crystal's structure and ground state.", "The crystal's relaxation moved far from the starting structure."]}, "run_times": {"this_property": ["r²SCAN+SOC single point with band energies (14 atoms, 50 k-points, with a search for the band edges over many further k-points): 13 s on 16 vCPUs (AMD EPYC)."]}}